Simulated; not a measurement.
{"formula": "Ag2CdSnSe4", "space_group": "I-42m", "property": "Seebeck coefficient against doping and temperature", "of": {"carriers": "electrons"}, "method": {"name": "Boltzmann equation at a constant relaxation time, on r²SCAN's bands with spin–orbit coupling and without rVV10", "program": "The DFT code and BoltzTraP2 26.3.1", "known_error": "In our tests on six undoped semimetals at 300 K, it had the wrong sign in four, and missed the measured coefficients by 9 to 177 μV/K. In later tests with the DFT code on ScAs and WSi₂, whose bands overlap by over 1 eV, it had the right signs, and missed their small coefficients by up to 7 μV/K. In our tests on 18 doped crystals with gaps under 1 eV in r²SCAN, it missed 76 measured coefficients by 24 μV/K in the median, and nine in ten by under 100."}, "notes": ["BoltzTraP2 interpolated the bands from 126 k-points that symmetry leaves distinct, and misses further points near the edges by about 1 meV.", "The undoped values hang on the gap, and the coefficient above all on the assumption that electrons and holes have the same relaxation time.", "Each mass is that of one parabolic band with as many electrons and the same conductivity or Seebeck coefficient. Those are of the electrons alone, and count the undoped crystal's own among them.", "The values without an axis are for grains of all orientations side by side.", "While one sign of carrier conducts, the coefficient depends on how the relaxation time changes with energy, and not on its length. The second set of values has scattering in proportion to the density of states, which in doped crystals missed measurements by more, nearly always falling short, and sometimes had the wrong sign.", "Doping only moves the Fermi level in the static crystal's bands, which is crude at 10²¹ per cm³. Phonon drag and polarons are left out, and whether the crystal can be so doped or so heated isn't calculated.", "The remaining notes are on the crystal's structure and ground state.", "The ground state's two gaps alone don't show whether spin–orbit coupling has inverted the bands.", "r²SCAN+rVV10 puts Cu's and Ag's filled d levels too high, so such a compound's gap is typically 0.6 to 1.1 eV too narrow, and can close."], "caution": "Some of these results are doubtful; see the notes after them.", "structure": {"cell": {"a": 5.971, "c": 12.358}, "sites": [["Ag", "4d", 0, 0.5, 0.25], ["Cd", "2a", 0, 0, 0], ["Sn", "2b", 0, 0, 0.5], ["Se", "8i", 0.2422, 0.2422, 0.376]], "relaxed_in": "r²SCAN+rVV10", "starting_structure": "a calculated one from the Open Quantum Materials Database"}, "values": {"net_doping_per_cm3": [1e+18, 1e+19, 1e+20, 1e+21], "seebeck_coefficient_microvolt_per_K": {"300 K": [-133, -52, null, null], "600 K": [-122, -100, null, null], "900 K": [-87, -111, null, null]}, "seebeck_coefficient_with_scattering_by_density_of_states_microvolt_per_K": {"300 K": [-64, -6, null, null], "600 K": [-82, -23, null, null], "900 K": [-64, -40, null, null]}, "seebeck_coefficient_by_axis_microvolt_per_K": {"a": {"300 K": [-130, -50, null, null], "600 K": [-119, -97, null, null], "900 K": [-82, -107, null, null]}, "c": {"300 K": [-141, -56, null, null], "600 K": [-128, -107, null, null], "900 K": [-97, -120, null, null]}}, "conductivity_over_relaxation_time_1e18_per_ohm_m_s": {"300 K": [0.41, 2.4, null, null], "600 K": [0.78, 2.3, null, null], "900 K": [1.8, 2.6, null, null]}, "conductivity_over_relaxation_time_by_axis_1e18_per_ohm_m_s": {"a": {"300 K": [0.46, 2.6, null, null], "600 K": [0.85, 2.4, null, null], "900 K": [1.9, 2.7, null, null]}, "c": {"300 K": [0.31, 2.1, null, null], "600 K": [0.64, 2.0, null, null], "900 K": [1.6, 2.3, null, null]}}, "undoped_seebeck_coefficient_microvolt_per_K": {"300 K": -195, "600 K": -108, "900 K": -81}, "undoped_seebeck_coefficient_with_scattering_by_density_of_states_microvolt_per_K": {"300 K": -188, "600 K": -94, "900 K": -67}, "undoped_seebeck_coefficient_by_axis_microvolt_per_K": {"a": {"300 K": -195, "600 K": -106, "900 K": -76}, "c": {"300 K": -193, "600 K": -113, "900 K": -92}}, "undoped_conductivity_over_relaxation_time_1e18_per_ohm_m_s": {"300 K": 0.079, "600 K": 0.67, "900 K": 1.8}, "undoped_conductivity_over_relaxation_time_by_axis_1e18_per_ohm_m_s": {"a": {"300 K": 0.089, "600 K": 0.73, "900 K": 1.9}, "c": {"300 K": 0.058, "600 K": 0.55, "900 K": 1.5}}, "undoped_carriers_of_each_sign_per_cm3": {"300 K": 1.5e+17, "600 K": 2e+18, "900 K": 7.3e+18}, "fermi_level_above_the_conduction_band_bottom_eV": {"300 K": [0.06, 0.22, null, null], "600 K": [0.07, 0.2, null, null], "900 K": [0.13, 0.19, null, null]}, "conductivity_mass_in_electron_masses": {"300 K": [0.069, 0.12, null, null], "600 K": [0.096, 0.13, null, null], "900 K": [0.13, 0.15, null, null]}, "seebeck_mass_in_electron_masses": {"300 K": [0.052, 0.081, null, null], "600 K": [0.068, 0.086, null, null], "900 K": [0.091, 0.1, null, null]}, "highest_power_factor_over_relaxation_time_1e10_W_per_m_K2_s": {"300 K": 0.73, "600 K": 2.3, "900 K": 5.5}, "doping_at_that_power_factor_per_cm3": {"300 K": 1e+18, "600 K": 2e+19, "900 K": 9e+19}, "seebeck_coefficient_at_that_power_factor_microvolt_per_K": {"300 K": -117, "600 K": -82, "900 K": -75}, "with_a_coefficient_of_at_least_100_microvolt_per_K": {"highest_power_factor_over_relaxation_time_1e10_W_per_m_K2_s": {"600 K": 2.3, "900 K": 4.6}, "doping_at_that_power_factor_per_cm3": {"600 K": 1e+19, "900 K": 3e+19}, "seebeck_coefficient_at_that_power_factor_microvolt_per_K": {"600 K": -100, "900 K": -100}}, "gap_of_these_bands_eV": 0.12}, "ground_state": {"method": "r²SCAN+rVV10", "program": "dft", "energy_above_hull_meV_per_atom": 14, "magnetic_order": "none"}, "notes_on_the_results": {"notes": ["The undoped crystal's own electrons and holes change the coefficient by 10 μV/K or more up to 10¹⁸ per cm³ at 600 K and up to 10¹⁹ at 900 K, and the second set's often at heavier doping and lower temperature too. Those values hang on the gap, and on giving electrons and holes the same relaxation time. r²SCAN usually makes a gap too narrow. HSE06 gives these bands a gap of 0.65 eV.", "The bands have a gap of 0.12 eV, against a gap of 0.18 eV without spin–orbit coupling. A narrow gap or an overlap can change much with the method, and these results with it.", "Within 0.3 eV of their bottom, the conduction bands have minima at Γ (one valley).", "A null Seebeck coefficient at one doping is where the Fermi level would lie over 0.5 eV beyond the gap, which wasn't calculated.", "The highest power factor is sought among the dopings of 10¹⁷ to 10²¹ per cm³ that give the coefficient the carriers' own sign, and leave the Fermi level within 0.5 eV of the gap. At 900 K it is still rising at one of those limits. At 600 and 900 K its coefficient is under 100 μV/K in size, so the carriers' own conduction of heat would leave a poor thermoelectric.", "The remaining notes are on the crystal's structure and ground state.", "Learned potentials relaxed some other structures of this formula and put them higher, and DFT didn't calculate them, so one may still be lower."]}, "run_times": {"this_property": ["r²SCAN single point, 2 runs (8 atoms): 10 s (75 k-points) and 15 s (200 k-points) on 4 vCPUs (AMD EPYC).", "r²SCAN single point with band energies, 3 runs (8 atoms, 147 k-points): from 15 s (bands at 3 k-points) to 24 s (bands at 70 k-points) on 4 vCPUs (AMD EPYC), summing to 54 s.", "r²SCAN+SOC single point with band energies, 4 runs (8 atoms, 75 k-points): from 14 s (bands at 12 k-points) to 33 s (bands at 81 k-points) on 16 vCPUs (AMD EPYC), summing to 93 s.", "BoltzTraP2, band interpolation and Boltzmann transport (8 atoms, 8 bands, 126 irreducible k-points): 9 s on 4 vCPUs (AMD EPYC).", "BoltzTraP2, band interpolation and search for valleys (8 atoms, 8 bands, 126 irreducible k-points): 9 s on 4 vCPUs (AMD EPYC).", "Together these used 31 vCPU-minutes."]}}